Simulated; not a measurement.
{"series": "Responses to fields and strains: Hf0.5Zr0.5O2 with 2 X on cation sites, in a cell of 32 formula units, as a (111) film at -2% strain", "what_changes": "the element X", "about": "These values are gathered from the members' own records, and the series may have further members that aren't given here. A pair of members is compared in the methods that have both. The methods disagree on it if two put it in opposite orders, each by more than any stated margin, and it's otherwise too close to tell if one is within that margin. Signs are counted likewise. A percentage is null where the mean size is within the margin. Agreement between methods doesn't show that they're right.", "quantities": [{"quantity": "the polar phase's static permittivity normal to the film", "methods_and_checks": ["DFT, for one domain at 0 K, from structures that the learned potential PET-MAD proposed. Each functional has its own relaxations. Against measurements, the static permittivity of stress-free cells in r²SCAN+rVV10 had errors of −31 to +145% (8 values) in HfO2 and its alloys and −11 to +27% (6 values) in ZrO2 and its alloys."], "members": [{"member": "Si", "note": "Its own record lists a doubt. The polar phase's ions don't respond linearly to fields of ±1 MV/cm in r²SCAN+rVV10, so its linear values may hold only for much smaller ones.", "r²SCAN+rVV10": 29.1, "r²SCAN": 33.3, "PBEsol": 30.5, "LDA": 30.8}, {"member": "Ge", "r²SCAN+rVV10": 27.0, "r²SCAN": 28.2, "PBEsol": 28.4, "LDA": 25.4}, {"member": "Ce", "r²SCAN+rVV10": 24.5, "r²SCAN": 25.4, "PBEsol": 26.0, "LDA": 24.4}, {"member": "Ti", "r²SCAN+rVV10": 24.8, "r²SCAN": 25.7, "PBEsol": 26.3, "LDA": 24.5}, {"member": "Sn", "r²SCAN+rVV10": 22.6, "r²SCAN": 23.3, "PBEsol": 23.9, "LDA": 22.5}], "agreement": {"margin": 0.3, "all methods": {"on_each_member's_sign": {"agree": 5, "disagree": 0}, "on_each_pair's_order": {"agree": 9, "disagree": 0, "too_close_to_tell": 1}}, "r²SCAN against r²SCAN+rVV10": {"on_each_member's_sign": {"agree": 5, "disagree": 0}, "on_each_pair's_order": {"agree": 9, "disagree": 0, "too_close_to_tell": 1}, "mean_difference": 1.58, "mean_absolute_difference_as_percent_of_the_mean_size": 6.2, "mean_absolute_difference_in_changes_between_members_as_percent_of_their_mean_size": 47.1}, "PBEsol against r²SCAN+rVV10": {"on_each_member's_sign": {"agree": 5, "disagree": 0}, "on_each_pair's_order": {"agree": 9, "disagree": 0, "too_close_to_tell": 1}, "mean_difference": 1.42, "mean_absolute_difference_as_percent_of_the_mean_size": 5.5, "mean_absolute_difference_in_changes_between_members_as_percent_of_their_mean_size": 3.2}, "LDA against r²SCAN+rVV10": {"on_each_member's_sign": {"agree": 5, "disagree": 0}, "on_each_pair's_order": {"agree": 9, "disagree": 0, "too_close_to_tell": 1}, "mean_difference": -0.08, "mean_absolute_difference_as_percent_of_the_mean_size": 3.0, "mean_absolute_difference_in_changes_between_members_as_percent_of_their_mean_size": 43.9}}}, {"quantity": "the polar phase's e33, in C/m²", "methods_and_checks": ["DFT, for one domain at 0 K, from structures that the learned potential PET-MAD proposed. Each functional has its own relaxations. Signs are for an axis along the polarisation, as counted from the fluorite structure. This quantity wasn't checked against measurements in HfO2 or ZrO2."], "members": [{"member": "Si", "note": "Its own record lists a doubt. The polar phase's ions don't respond linearly to fields of ±1 MV/cm in r²SCAN+rVV10, so its linear values may hold only for much smaller ones.", "r²SCAN+rVV10": -2.41, "r²SCAN": -2.22, "PBEsol": -2.28, "LDA": -2.61}, {"member": "Ge", "r²SCAN+rVV10": -2.47, "r²SCAN": -2.25, "PBEsol": -2.36, "LDA": -2.52}, {"member": "Ce", "r²SCAN+rVV10": -1.99, "r²SCAN": -1.73, "PBEsol": -1.88, "LDA": -2.17}, {"member": "Ti", "r²SCAN+rVV10": -1.98, "r²SCAN": -1.79, "PBEsol": -1.86, "LDA": -2.11}, {"member": "Sn", "r²SCAN+rVV10": -2.03, "r²SCAN": -1.86, "PBEsol": -1.94, "LDA": -2.17}], "agreement": {"margin": 0.015, "all methods": {"on_each_member's_sign": {"agree": 5, "disagree": 0}, "on_each_pair's_order": {"agree": 7, "disagree": 2, "too_close_to_tell": 1}}, "r²SCAN against r²SCAN+rVV10": {"on_each_member's_sign": {"agree": 5, "disagree": 0}, "on_each_pair's_order": {"agree": 9, "disagree": 0, "too_close_to_tell": 1}, "mean_difference": 0.206, "mean_absolute_difference_as_percent_of_the_mean_size": 9.5, "mean_absolute_difference_in_changes_between_members_as_percent_of_their_mean_size": 15.0}, "PBEsol against r²SCAN+rVV10": {"on_each_member's_sign": {"agree": 5, "disagree": 0}, "on_each_pair's_order": {"agree": 9, "disagree": 0, "too_close_to_tell": 1}, "mean_difference": 0.112, "mean_absolute_difference_as_percent_of_the_mean_size": 5.1, "mean_absolute_difference_in_changes_between_members_as_percent_of_their_mean_size": 6.4}, "LDA against r²SCAN+rVV10": {"on_each_member's_sign": {"agree": 5, "disagree": 0}, "on_each_pair's_order": {"agree": 7, "disagree": 1, "too_close_to_tell": 2}, "mean_difference": -0.14, "mean_absolute_difference_as_percent_of_the_mean_size": 6.4, "mean_absolute_difference_in_changes_between_members_as_percent_of_their_mean_size": 25.0}}}, {"quantity": "the polar phase's d33 with its plane clamped, in pm/V", "methods_and_checks": ["DFT, for one domain at 0 K, from structures that the learned potential PET-MAD proposed. Each functional has its own relaxations. Signs are for an axis along the polarisation, as counted from the fluorite structure. This quantity wasn't checked against measurements in HfO2 or ZrO2."], "members": [{"member": "Si", "note": "Its own record lists a doubt. The polar phase's ions don't respond linearly to fields of ±1 MV/cm in r²SCAN+rVV10, so its linear values may hold only for much smaller ones.", "r²SCAN+rVV10": -11.97, "r²SCAN": -20.38, "PBEsol": -11.58, "LDA": -8.46}, {"member": "Ge", "r²SCAN+rVV10": -10.19, "r²SCAN": -12.85, "PBEsol": -10.0, "LDA": -5.18}, {"member": "Ce", "r²SCAN+rVV10": -3.81, "r²SCAN": -4.18, "PBEsol": -3.77, "LDA": -3.32}, {"member": "Ti", "r²SCAN+rVV10": -2.69, "r²SCAN": -3.05, "PBEsol": -2.54, "LDA": -2.23}, {"member": "Sn", "r²SCAN+rVV10": -3.14, "r²SCAN": -3.48, "PBEsol": -3.12, "LDA": -2.75}], "agreement": {"margin": 0.05, "all methods": {"on_each_member's_sign": {"agree": 5, "disagree": 0}, "on_each_pair's_order": {"agree": 10, "disagree": 0}}, "r²SCAN against r²SCAN+rVV10": {"on_each_member's_sign": {"agree": 5, "disagree": 0}, "on_each_pair's_order": {"agree": 10, "disagree": 0}, "mean_difference": -2.43, "mean_absolute_difference_as_percent_of_the_mean_size": 38.2, "mean_absolute_difference_in_changes_between_members_as_percent_of_their_mean_size": 72.0}, "PBEsol against r²SCAN+rVV10": {"on_each_member's_sign": {"agree": 5, "disagree": 0}, "on_each_pair's_order": {"agree": 10, "disagree": 0}, "mean_difference": 0.158, "mean_absolute_difference_as_percent_of_the_mean_size": 2.5, "mean_absolute_difference_in_changes_between_members_as_percent_of_their_mean_size": 3.5}, "LDA against r²SCAN+rVV10": {"on_each_member's_sign": {"agree": 5, "disagree": 0}, "on_each_pair's_order": {"agree": 10, "disagree": 0}, "mean_difference": 1.97, "mean_absolute_difference_as_percent_of_the_mean_size": 31.0, "mean_absolute_difference_in_changes_between_members_as_percent_of_their_mean_size": 48.0}}}, {"quantity": "the tetragonal phase's static permittivity normal to the film, with its fourfold axis at about 55° to the film's normal", "methods_and_checks": ["DFT, for one domain at 0 K, from structures that the learned potential PET-MAD proposed. Each functional has its own relaxations. Against measurements, the static permittivity of stress-free cells in r²SCAN+rVV10 had errors of −31 to +145% (8 values) in HfO2 and its alloys and −11 to +27% (6 values) in ZrO2 and its alloys."], "members": [{"member": "Si", "note": "In every method the tetragonal cell has distorted with the cell's own period, and only 27 to 53% of the Hf and Zr that could have eight bonds keep them. That can halve its permittivity.", "r²SCAN+rVV10": 27.7, "r²SCAN": 24.9, "PBEsol": 27.5, "LDA": 32.6}, {"member": "Ge", "note": "In every method the tetragonal cell has distorted with the cell's own period, and only 43 to 53% of the Hf and Zr that could have eight bonds keep them. That can halve its permittivity.", "r²SCAN+rVV10": 34.8, "r²SCAN": 34.9, "PBEsol": 34.7, "LDA": 34.3}, {"member": "Ce", "note": "In every method the tetragonal cell has distorted with the cell's own period, and only 3 to 20% of the Hf and Zr that could have eight bonds keep them. That can halve its permittivity.", "r²SCAN+rVV10": 24.3, "r²SCAN": 24.4, "PBEsol": 24.6, "LDA": 28.6}, {"member": "Ti", "note": "In every method the tetragonal cell has distorted with the cell's own period, and only 3 to 33% of the Hf and Zr that could have eight bonds keep them. That can halve its permittivity.", "r²SCAN+rVV10": 23.3, "r²SCAN": 22.4, "PBEsol": 24.3, "LDA": 26.4}, {"member": "Sn", "note": "In every method the tetragonal cell has distorted with the cell's own period, and only 10 to 23% of the Hf and Zr that could have eight bonds keep them. That can halve its permittivity.", "r²SCAN+rVV10": 34.3, "r²SCAN": 52.2, "PBEsol": 45.5, "LDA": 41.4}], "agreement": {"margin": 0.3, "all methods": {"on_each_member's_sign": {"agree": 5, "disagree": 0}, "on_each_pair's_order": {"agree": 8, "disagree": 1, "too_close_to_tell": 1}}, "r²SCAN against r²SCAN+rVV10": {"on_each_member's_sign": {"agree": 5, "disagree": 0}, "on_each_pair's_order": {"agree": 9, "disagree": 1}, "mean_difference": 2.88, "mean_absolute_difference_as_percent_of_the_mean_size": 15.1, "mean_absolute_difference_in_changes_between_members_as_percent_of_their_mean_size": 128.5}, "PBEsol against r²SCAN+rVV10": {"on_each_member's_sign": {"agree": 5, "disagree": 0}, "on_each_pair's_order": {"agree": 8, "disagree": 1, "too_close_to_tell": 1}, "mean_difference": 2.44, "mean_absolute_difference_as_percent_of_the_mean_size": 8.9, "mean_absolute_difference_in_changes_between_members_as_percent_of_their_mean_size": 72.4}, "LDA against r²SCAN+rVV10": {"on_each_member's_sign": {"agree": 5, "disagree": 0}, "on_each_pair's_order": {"agree": 9, "disagree": 1}, "mean_difference": 3.78, "mean_absolute_difference_as_percent_of_the_mean_size": 13.8, "mean_absolute_difference_in_changes_between_members_as_percent_of_their_mean_size": 51.5}}}, {"quantity": "the monoclinic phase's static permittivity normal to the film, with its long axis (when stress-free) at about 55° to the film's normal, its twofold axis at about 55° to the film's normal and the normal within its acute angle", "methods_and_checks": ["DFT, for one domain at 0 K, from structures that the learned potential PET-MAD proposed. Each functional has its own relaxations. Against measurements, the static permittivity of stress-free cells in r²SCAN+rVV10 had errors of −31 to +145% (8 values) in HfO2 and its alloys and −11 to +27% (6 values) in ZrO2 and its alloys."], "members": [{"member": "Si", "note": "In every method the monoclinic cell lies 34 to 39% of the way from the pure phase to the tetragonal phase, so its permittivity can be far from an undistorted one's.", "r²SCAN+rVV10": 20.1, "r²SCAN": 20.3, "PBEsol": 20.7, "LDA": 20.1}, {"member": "Ge", "note": "In every method the monoclinic cell lies 33 to 38% of the way from the pure phase to the tetragonal phase, so its permittivity can be far from an undistorted one's.", "r²SCAN+rVV10": 19.6, "r²SCAN": 19.6, "PBEsol": 20.7, "LDA": 20.6}, {"member": "Ti", "note": "In every method the monoclinic cell lies 33 to 38% of the way from the pure phase to the tetragonal phase, so its permittivity can be far from an undistorted one's.", "r²SCAN+rVV10": 20.7, "r²SCAN": 20.9, "PBEsol": 21.7, "LDA": 22.1}, {"member": "Sn", "note": "In every method the monoclinic cell lies 34 to 39% of the way from the pure phase to the tetragonal phase, so its permittivity can be far from an undistorted one's.", "r²SCAN+rVV10": 20.0, "r²SCAN": 20.1, "PBEsol": 20.8, "LDA": 20.3}], "agreement": {"margin": 0.2, "all methods": {"on_each_member's_sign": {"agree": 4, "disagree": 0}, "on_each_pair's_order": {"agree": 3, "disagree": 2, "too_close_to_tell": 1}}, "r²SCAN against r²SCAN+rVV10": {"on_each_member's_sign": {"agree": 4, "disagree": 0}, "on_each_pair's_order": {"agree": 5, "disagree": 0, "too_close_to_tell": 1}, "mean_difference": 0.125, "mean_absolute_difference_as_percent_of_the_mean_size": 0.6, "mean_absolute_difference_in_changes_between_members_as_percent_of_their_mean_size": 20.6}, "PBEsol against r²SCAN+rVV10": {"on_each_member's_sign": {"agree": 4, "disagree": 0}, "on_each_pair's_order": {"agree": 3, "disagree": 0, "too_close_to_tell": 3}, "mean_difference": 0.875, "mean_absolute_difference_as_percent_of_the_mean_size": 4.4, "mean_absolute_difference_in_changes_between_members_as_percent_of_their_mean_size": 50.0}, "LDA against r²SCAN+rVV10": {"on_each_member's_sign": {"agree": 4, "disagree": 0}, "on_each_pair's_order": {"agree": 3, "disagree": 2, "too_close_to_tell": 1}, "mean_difference": 0.675, "mean_absolute_difference_as_percent_of_the_mean_size": 3.4, "mean_absolute_difference_in_changes_between_members_as_percent_of_their_mean_size": 144.1}}}]}